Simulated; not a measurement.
{"formula": "Cs2KScF6", "space_group": "Fm-3m", "property": "relaxed structure and formation energy", "method": {"name": "r²SCAN", "program": "dft", "known_error": "On oxides and halides in our tests, it missed measured formation enthalpies by 0.07 eV per atom and volumes by 1% on average. Its competing phases and elements may have used any of our builds. Put on one zero, their energies agreed within 0.13 meV per atom in nine of ten, but about one magnetic run in fifty ended in another state."}, "notes": ["A learned potential took the relaxation's first steps, and DFT finished it. No distortion of lower symmetry was looked for, except any that an order of spins or orbitals brings, so the crystal may be unstable against one.", "The hull is built from a list of measured and predicted phases of these elements, in the same method. Most of those were relaxed by a learned potential and then loosely by DFT, which in a few left the potential's cell as it was.", "In our tests the cohesive energies of 22 transition metals missed by 0.4 eV per atom on average, and a compound carries its elements' errors in proportion.", "The formation energy is relative to bcc Cs, bcc K, hcp Sc (ferromagnetic in r²SCAN, unlike the real metal; the moments lower that metal by about 40 meV per Sc atom) and F₂ molecules.", "Our list of phases has no other structure of this formula, so none was compared.", "The relaxed crystal is itself among the listed phases, one from the Materials Project.", "The gap of a halide in r²SCAN is typically 25 to 35% too narrow, by our tests."], "structure": {"cell": {"a": 9.176}, "sites": [["Cs", "8c", 0.25, 0.25, 0.25], ["K", "4a", 0, 0, 0], ["Sc", "4b", 0.5, 0.5, 0.5], ["F", "24e", 0.2797, 0, 0]], "relaxed_in": "r²SCAN", "before_relaxation": {"source": "a calculated one from the Materials Project", "space_group": "Fm-3m", "cell": {"a": 9.33}, "sites": [["Cs", "8c", 0.25, 0.25, 0.25], ["K", "4a", 0, 0, 0], ["Sc", "4b", 0.5, 0.5, 0.5], ["F", "24e", 0.2808, 0, 0]]}}, "values": {"formation_energy_eV_per_atom": -3.595, "energy_above_hull_meV_per_atom": 0, "cohesive_energy_eV_per_atom": 4.75, "band_gap_eV": 7.9, "gap_is_direct": true, "least_direct_gap_eV": 7.9, "density_g_per_cm3": 3.99, "volume_Å3_per_atom": 19.31, "magnetic_order": "none", "dimensions_of_bonding": 3, "is_polar": false, "nearest_neighbours_Å": {"Sc–F": 2.02, "K–F": 2.57, "Cs–F": 3.26}, "neighbours": {"Cs": "12 F at 3.26 Å [CsF₁₂ cuboctahedron]", "K": "6 F at 2.57 Å [KF₆ octahedron]", "Sc": "6 F at 2.02 Å [ScF₆ octahedron]", "F": "1 Sc at 2.02 Å, 1 K at 2.57 Å and 4 Cs at 3.26 Å"}, "shortest_distances_of_other_pairs_Å": {"Cs–K": 3.97, "Cs–Sc": 3.97}, "lowest_mixture_of_other_formulas": [{"formula": "Cs3ScF6", "space_group": "P4/mnc", "share_of_atoms": 0.667, "formation_energy_eV_per_atom": -3.546, "structure_is_from": "the Materials Project"}, {"formula": "K3ScF6", "space_group": "P2_1/c", "share_of_atoms": 0.333, "formation_energy_eV_per_atom": -3.566, "structure_is_by_analogy": true}], "energy_above_that_mixture_meV_per_atom": -42}, "notes_on_the_results": {"notes": ["No moments survive from a start with parallel spins.", "The band gap is direct, at Γ."]}, "run_times": {"relaxation_and_ground_state": ["The learned potential PET-MAD, first guess at the structure, which DFT may not use (10 atoms): 15 s on 4 vCPUs (AMD EPYC).", "r²SCAN single point, 2 runs (10 atoms): 5 s (6×6×6 k-mesh) and 6 s (4×4×4 k-mesh, spin-polarised) on 4 vCPUs (Intel Xeon).", "r²SCAN relaxation (10 atoms, 4×4×4 k-mesh, 5 steps): 7 s on 4 vCPUs (Intel Xeon).", "r²SCAN single point with band energies, 2 runs (10 atoms, 4×4×4 k-mesh): 4 s (bands at 2 k-points) and 10 s (bands at 32 k-points) on 4 vCPUs (Intel Xeon).", "Together these used 3.1 vCPU-minutes."]}}